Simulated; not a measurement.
{"formula": "Mn4Sb3As", "space_group": "P-6m2", "property": "relaxed structure and formation energy", "method": {"name": "r²SCAN", "program": "dft", "known_error": "On magnetic metals in our tests, it missed measured formation enthalpies by 0.08 eV per atom and volumes by 2% on average. Its competing phases and elements may have used any of our builds. Put on one zero, their energies agreed within 0.13 meV per atom in nine of ten, but about one magnetic run in fifty ended in another state."}, "notes": ["A learned potential took the relaxation's first steps, and DFT finished it. No distortion of lower symmetry was looked for, except any that an order of spins or orbitals brings, so the crystal may be unstable against one.", "The values with spin–orbit coupling rest on a further run, with no atom moved and the spins started along c. All the others leave it out.", "The hull is built from a list of measured and predicted phases of these elements, in the same method. Most of those were relaxed by a learned potential and then loosely by DFT, which in a few left the potential's cell as it was.", "In our tests the cohesive energies of 22 transition metals missed by 0.4 eV per atom on average, and a compound carries its elements' errors in proportion.", "The states at the Fermi level are averaged over about 0.1 eV.", "A label such as Mn1 counts that element's sites, in the structure's order.", "Our list of phases has no other structure of this formula, so none was compared.", "The relaxed crystal is itself among the listed phases, one from the Materials Project.", "r²SCAN can give a metal moments that are too large, or that the real one lacks, and can choose the wrong order.", "r²SCAN's large moments on Mn made several metals' volumes over 5% too large in our tests."], "values": {"formation_energy_eV_per_atom": -0.258, "energy_above_hull_meV_per_atom": 29, "cohesive_energy_eV_per_atom": 3.19, "band_gap_eV": 0.0, "states_at_fermi_level_per_eV_per_atom": 0.42, "unenhanced_sommerfeld_coefficient_mJ_per_K2_per_mol_of_atoms": 0.99, "density_g_per_cm3": 6.63, "volume_Å3_per_atom": 20.65, "magnetic_order": "ferromagnetic", "kind_of_order_is_decided_in_this_method": true, "net_moment_μB_per_formula_unit": 14.96, "formation_energy_with_spin_orbit_eV_per_atom": -0.258, "band_gap_with_spin_orbit_eV": 0.0, "states_at_fermi_level_with_spin_orbit_per_eV_per_atom": 0.45, "dimensions_of_bonding": 3, "is_polar": false, "nearest_neighbours_Å": {"Mn–As": 2.7, "Mn–Sb": 2.76}, "neighbours": {"Mn1": "6 Sb (3 at 2.76 and 3 at 2.77 Å) and 2 Mn at 2.98 and 2.99 Å", "Mn2": "3 As at 2.70 Å, 2 Mn at 2.72 and 2.99 Å and 3 Sb at 2.78 Å", "Sb1": "6 Mn at 2.77 Å [distorted trigonal prism]", "Sb2": "6 Mn (3 at 2.76 and 3 at 2.78 Å) [distorted trigonal prism]", "As": "6 Mn at 2.70 Å"}, "shortest_distances_of_other_pairs_Å": {"Sb–Sb": 3.78}, "lowest_mixture_of_other_formulas": [{"formula": "MnSb", "space_group": "P6_3/mmc", "share_of_atoms": 0.75, "formation_energy_eV_per_atom": -0.235, "structure_is_from": "the Materials Project"}, {"formula": "MnAs", "space_group": "P6_3/mmc", "share_of_atoms": 0.25, "formation_energy_eV_per_atom": -0.446, "structure_is_from": "the Materials Project"}], "energy_above_that_mixture_meV_per_atom": 29}, "structure": {"cell": {"a": 4.04, "c": 11.685}, "sites": [["Mn", "2g", 0, 0, 0.1276], ["Mn", "2g", 0, 0, 0.3834], ["Sb", "1c", "1/3", "2/3", 0], ["Sb", "2i", "2/3", "1/3", 0.254], ["As", "1d", "1/3", "2/3", 0.5]], "relaxed_in": "r²SCAN", "before_relaxation": {"source": "a calculated one from the Materials Project", "space_group": "P-6m2", "cell": {"a": 4.047, "c": 11.71}, "sites": [["Mn", "2g", 0, 0, 0.1275], ["Mn", "2g", 0, 0, 0.3835], ["Sb", "1c", "1/3", "2/3", 0], ["Sb", "2i", "2/3", "1/3", 0.2539], ["As", "1d", "1/3", "2/3", 0.5]]}}, "notes_on_the_results": {"notes": ["Through its 3 As, Mn2 shares a face with 1 Mn, and corners with 12 Mn (Mn–As–Mn 97 to 129°). That count leaves out Sb.", "The formation energy is relative to antiferromagnetic δ-Mn (lower in r²SCAN than its usual form), rhombohedral Sb and black As (not its usual form)."]}, "run_times": {"relaxation_and_ground_state": ["r²SCAN single point, 8 runs (spin-polarised): from 10 s (8 atoms, 108 k-points) to 86 s (16 atoms, 200 k-points, light settings) on 4 vCPUs, summing to 6.2 min.", "r²SCAN relaxation, 2 runs (8 atoms, spin-polarised): 32 s (324 k-points, 4 steps) and 42 s (400 k-points, 6 steps) on 4 vCPUs.", "r²SCAN relaxation (16 atoms, 120 k-points, spin-polarised, 6 steps): 37 s on 16 vCPUs (AMD EPYC).", "r²SCAN single point, 10 runs (spin-polarised, light settings): from 21 s (8 atoms, 243 k-points) to 36 s (16 atoms, 162 k-points) on 4 vCPUs (Intel Xeon), summing to 4.7 min.", "r²SCAN single point, 6 runs (16 atoms, spin-polarised): from 9 s (150 k-points, light settings) to 54 s (432 k-points) on 16 vCPUs, summing to 2.1 min.", "r²SCAN relaxation, 2 runs (16 atoms, spin-polarised): 23 s (162 k-points, 6 steps) and 25 s (112 k-points, 5 steps) on 16 vCPUs (AMD EPYC).", "r²SCAN single point with band energies (8 atoms, 864 k-points, bands at 128 k-points, spin-polarised): 70 s on 4 vCPUs (Intel Xeon 6975P-C).", "r²SCAN single point with density of states (8 atoms, 147 k-points, 1,176-point k-mesh for the density of states, spin-polarised): 24 s on 4 vCPUs (Intel Xeon 6975P-C).", "r²SCAN+SOC single point with density of states (8 atoms, 147 k-points, 1,176-point k-mesh for the density of states): 9.2 min on 4 vCPUs (Intel Xeon Platinum 8488C).", "Together these used 2.4 vCPU-hours."]}}